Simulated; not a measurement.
{"molecule": "RhF2(NH2)", "what": "The cross section and rate for the ionisation of amidodifluororhodium by electrons, with its polarisability, in the gas", "formula": "H2F2NRh", "ligands": {"NH2": "amido"}, "about": "Each species is calculated as one molecule in vacuum, in its lowest form found. Molecules are chosen to fill series, and some have never been made.", "series": ["The ions of MF2(NH2), in the gas", "The ions of Rh(NH2)X2, in the gas", "The ions of RhF2X, in the gas", "The ions of RhFₙ(NH2), in the gas", "The ions of RhF₃₋ₙ(NH2)ₙ, in the gas"], "method": {"structure": "The lowest form found of the neutral, a triplet, from starts that the learned potential OrbMol-v2 proposed. It was relaxed in ωB97X-D3(BJ), in PySCF.", "cross_section": "The binary-encounter-Bethe (BEB) model of Kim and Rudd (Phys. Rev. A 50, 3954), a formula with no fitted constant, on the binding and kinetic energies of Hartree–Fock orbitals from PySCF 2.15.1. Those are in def2-TZVP. The level with the largest share (53%) of the orbital that ωB97X-D3(BJ)'s ion lacks is moved to ωB97M-V's vertical ionisation energy, as is any that lies above that, and the others keep Hartree–Fock's energies, which are often too deep. The rates depend strongly on those levels, so they're rougher than the peak. It's the total over all the ions that a collision gives, but leaves out excitation followed by autoionisation. Orbitals of like energies are listed together. Atoms beyond Ne have that basis uncontracted, and SBKJC core potentials, after Huo and Kim (Chem. Phys. Lett. 319, 576). Ionisation from those cores is left out.", "on_G₀W₀'s_levels": "The same sum, on ωB97X-D3(BJ)'s orbitals in that basis, with their binding energies from PySCF's G₀W₀ (density-fitted, by analytic continuation), and with no level moved. Each estimates a band of the photoelectron spectrum, without spin–orbit coupling, though beyond about 20 eV a real band often breaks up into satellites. Levels that DFT puts deeper than 40 eV only keep DFT's energies, and are marked so. A level's make-up is Löwdin's, in the free atoms' orbitals. Each spin has levels of its own, which only roughly stand for the ion's multiplets.", "dipole_and_polarisability": "ωB97M-V without its VV10 term, in PySCF, with all electrons in x2c-TZVPPall and diffuse functions. The polarisability is the electronic part alone, from the dipole in small static fields."}, "checks_against_measurements": ["On 1 measured peak cross section of a transition metal's compound, BEB on Hartree–Fock's levels is off by 0.30 Å² (2.0%), but that is too few to judge. BEB on G₀W₀'s levels is off by 9.7%.", "The rates, and the cross sections away from the peak, aren't checked.", "On 23 measured first photoelectron bands of transition metals' compounds (mostly closed shells), G₀W₀ is off by a mean of 0.25 eV (2.6%) and at most 0.7 eV, which passes the limit of 5% that was set beforehand. Their deeper levels aren't checked.", "On 16 measured polarisabilities (of hydrides, halides, three metallocenes and OsO4), ωB97M-V is off by a mean of 0.31 Å³ (3.6%), which passes the limit of 6% that was set beforehand, as do its trends. It had no case like this one, so this counts as unchecked."], "doubts": ["Some of these results are doubtful; see the notes after them."], "vertical_ionisation_energy_eV": {"ωB97M-V": 10.13, "PBE0-D3(BJ)": 9.94, "r²SCAN-D4": 9.61, "B2GP-PLYP-D3(BJ)": 10.22, "CCSD(T)": 10.17}, "Hartree–Fock_orbitals_[binding_eV,kinetic_eV,electrons]": [[11.6, 70.7, 1], [12.1, 90.9, 1, "moved to the ionisation energy"], [12.3, 68.2, 2], [12.8, 92.1, 1], [13.0, 77.9, 1], [13.1, 93.7, 1], [14.8, 81.3, 2], [15.2, 80.7, 3], [15.5, 81.6, 2], [16.5, 73.4, 1], [16.8, 73.5, 1], [17.4, 75.1, 3], [17.5, 52.7, 2], [18.5, 51.8, 1], [20.7, 38.4, 1], [21.3, 40.0, 1], [31.2, 51.0, 1], [34.4, 55.6, 1], [39.9, 105.5, 4], [64.5, 65.4, 2], [65.7, 64.8, 1], [67.7, 65.2, 3], [102.7, 43.4, 1], [105.0, 43.3, 1], [426.5, 601.9, 2], [712.8, 1013.4, 4]], "BEB_cross_section_Å²": {"12 eV": 0.0701, "15 eV": 0.501, "20 eV": 1.96, "30 eV": 4.7, "50 eV": 7.47, "70 eV": 8.52, "100 eV": 8.93, "200 eV": 7.97, "500 eV": 5.16, "1000 eV": 3.26}, "its_peak": {"eV": 102, "Å²": 8.93}, "BEB_rate_coefficient_for_Maxwellian_electrons_m³_per_s": {"kT = 2 eV": {"value": 8e-17, "with_the_methods'_highest_and_lowest_ionisation_energies": [7.8e-17, 9e-17]}, "kT = 3 eV": {"value": 8.5e-16, "with_the_methods'_highest_and_lowest_ionisation_energies": [8.4e-16, 9e-16]}, "kT = 5 eV": {"value": 7.1e-15, "with_the_methods'_highest_and_lowest_ionisation_energies": [7.1e-15, 7.3e-15]}, "kT = 10 eV": {"value": 4.6e-14, "with_the_methods'_highest_and_lowest_ionisation_energies": [4.6e-14, 4.6e-14]}}, "on_G₀W₀'s_levels": {"G₀W₀_levels_[binding_eV,kinetic_eV,electrons,make-up]": [[10.2, 67.4, 1, "73% Rh 4d"], [10.2, 91.7, 1, "59% Rh 4d, 38% F 2p"], [10.7, 68.9, 1, "53% N 2p, 45% Rh 4d"], [10.8, 92.9, 1, "53% Rh 4d, 44% F 2p"], [10.9, 68.1, 1, "71% Rh 4d"], [11.1, 95.0, 1, "51% Rh 4d, 48% F 2p"], [11.7, 55.3, 1, "53% Rh 4d, 44% N 2p"], [13.0, 78.7, 1, "95% F 2p"], [13.6, 84.0, 5, "97% F 2p"], [13.7, 75.4, 1, "81% F 2p"], [14.0, 57.8, 1, "52% Rh 4d, 46% N 2p"], [14.4, 73.6, 1, "61% F 2p, 32% Rh 4d"], [14.7, 73.4, 1, "54% F 2p, 38% Rh 4d"], [15.0, 73.9, 1, "51% F 2p, 49% Rh 4d"], [15.6, 67.4, 2, "44% F 2p, 28% N 2p"], [16.0, 66.3, 1, "32% F 2p, 31% Rh 4d"], [16.3, 63.9, 1, "36% N 2p, 33% Rh 4d"], [18.6, 39.2, 2, "62% N 2p, 26% H 1s"], [27.6, 52.9, 1, "64% N 2s, 29% H 1s"], [28.4, 54.5, 1, "66% N 2s, 27% H 1s"], [34.5, 107.0, 4, "94% F 2s"], [58.2, 65.5, 3, "99% Rh 4p", "DFT's"], [59.7, 65.6, 3, "99% Rh 4p", "DFT's"], [92.4, 44.0, 2, "99% Rh 4s", "DFT's"], [394.2, 601.4, 2, "100% N 1s", "DFT's"], [672.2, 1012.9, 4, "100% F 1s", "DFT's"]], "BEB_cross_section_Å²": {"12 eV": 0.267, "15 eV": 1.15, "20 eV": 3.29, "30 eV": 6.5, "50 eV": 9.55, "70 eV": 10.6, "100 eV": 10.9, "200 eV": 9.49, "500 eV": 6.03, "1000 eV": 3.78}, "its_peak": {"eV": 95, "Å²": 10.9}, "BEB_rate_coefficient_for_Maxwellian_electrons_m³_per_s": {"kT = 2 eV": 1.8e-16, "kT = 3 eV": 1.6e-15, "kT = 5 eV": 1.2e-14, "kT = 10 eV": 6.5e-14}, "agreement": "Its first level, at 10.19 eV, is 1% above ωB97M-V's vertical ionisation energy without its spin–orbit shift. Its peak is 22% above that on Hartree–Fock's levels, and its rate at kT = 3 eV is 91% above theirs."}, "in_ωB97M-V": {"dipole_moment_D": 1.73, "mean_polarisability_Å³": 7.0}, "atoms_in_ωB97X-D3(BJ)_Å": "Rh 0.000 0.000 0.000; F -1.876 -0.124 0.145; F 1.885 0.039 -0.035; N -0.119 1.132 -1.437; H -1.015 1.421 -1.809; H 0.709 1.496 -1.892", "notes_on_the_results": {"doubts": ["The methods disagree on the spin of RhF2(NH2): the singlet is lower in B2GP-PLYP-D3(BJ), by up to 0.12 eV. The relaxed RhF2(NH2) is taken as the triplet in every method."]}, "run_times": ["ωB97X-D3(BJ) relaxations of a neutral species, with its vibrations, and its single points in four functionals and with spin–orbit coupling, and its ions at that structure, its Hartree–Fock orbitals and its dipole in small fields, in PySCF (6 atoms): 642 s on 4 vCPUs (Intel Xeon).", "ωB97X-D3(BJ) single points of a neutral and its cation, with the neutral's Hartree–Fock orbitals and G0W0 levels, in PySCF (6 atoms): 60 s on 4 vCPUs (Intel Xeon)."]}